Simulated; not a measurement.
{"formula": "Y3TaO7", "space_group": "C222_1", "property": "point defect", "of": {"defect": "interstitial O"}, "method": {"name": "r²SCAN supercell at one k-point, searched from several starting structures in PBEsol, corrected for its size, and set against HSE06's band edges", "program": "VASP 6.6.1, with our DFT code for the band edges and the permittivity, and pydefect 0.10.1 for the correction", "known_error": "This sort of defect wasn't checked systematically, but donors' levels deeper than 0.1 eV were 0.4 eV from measured ones on average, and anion vacancies' 0.6 eV; formation energies were 0.5 eV off for Schottky and Frenkel pairs, nearly all in halides, and a like calculation of neutral oxygen vacancies was 0.8 eV off."}, "notes": ["Charges from +2 to −2 were calculated, in a supercell of 66 atoms whose images lie 9.8 Å apart. There, at one mean-value k-point, away from Γ, VASP relaxed 17 defect structures with PBEsol, and then, with r²SCAN, the best at each charge that the defect held. A relaxation stops, often at its first step in the second functional, once it is predicted to gain under 4 meV more in the first or 8 meV in the second, and that gain is counted. One that runs out of steps may have up to 50 meV left. The size correction (after Kumagai and Oba) uses a static permittivity of 22 to 24 by axis.", "Only its likeliest places were calculated, so a lower one may have been missed. Only the nearest neighbours are listed, so longer bonds may be left out. In such a compound of Ta, HSE06's gap may be too wide as well as too narrow, and the levels' depths err with it. The edges' error also passes into the formation energies of charged states, and of those with a shallow or localised carrier.", "The remaining notes are on the crystal's structure and ground state.", "In a wide-gap oxide of Ti, V, Nb, Ta, Mo or W, the gap in r²SCAN is typically 0 to 15% below the measured edge of absorption, by our tests."], "caution": "Some of these results are doubtful; see the notes after them.", "values": {"host_band_gap_eV": 5.15, "stable_charges": [2, 0, -2], "further_charges_may_be_stable": true, "transition_levels": [{"charges": "+2/0", "above_valence_band_eV": 0.84, "below_conduction_band_eV": 4.31}, {"charges": "0/-2", "above_valence_band_eV": 1.33, "below_conduction_band_eV": 3.81}], "formation_energy_with_fermi_level_at_valence_band_top_eV": {"+2": 0.32, "0": 2.0, "-2": 4.67}, "formation_energy_with_fermi_level_in_mid_gap_eV": -0.47, "growth_for_these_energies": {"favours_the_defect": "most", "chemical_potentials_from_elements_at_0_K_eV": {"O": -1.1}, "in_equilibrium_with": ["O₂ gas at 1000 K and 1 bar"]}, "opposite_growth": {"chemical_potentials_from_elements_at_0_K_eV": {"O": -4.73}, "in_equilibrium_with": ["elemental Ta", "solid Y₂O₃ from the Materials Project"], "adds_to_formation_energy_eV": 3.63}}, "structure": {"cell": {"a": 7.505, "b": 10.491, "c": 7.432}, "sites": [["Y", "4a", -0.0324, 0, 0], ["Y", "8c", 0.2328, 0.2675, 0.2579], ["Ta", "4a", 0.4982, 0, 0], ["O", "4b", 0, 0.1396, 0.25], ["O", "4b", 0, 0.433, 0.25], ["O", "4b", 0, 0.8712, 0.25], ["O", "8c", 0.1804, 0.3717, 0.5425], ["O", "8c", 0.2046, 0.3772, 0.9755]], "relaxed_in": "r²SCAN", "starting_structure": "a measured one from the Crystallography Open Database"}, "ground_state": {"method": "r²SCAN", "program": "our DFT code", "energy_above_hull_meV_per_atom": 0, "magnetic_order": "none"}, "notes_on_the_results": {"notes": ["Aligned by the mean electrostatic potential, HSE06's valence-band top lies 0.73 eV below r²SCAN's, and its conduction-band bottom 0.34 eV above r²SCAN's, whose gap is 4.08 eV with the supercell's settings. These values leave out spin–orbit coupling, which narrows the ground state's gap by 0.07 eV. Unless it is said below, a deep level stays put while those edges move, so its depth changes by that edge's shift.", "The level (+2/0) is where those two charges cross, but the charge +1 may be stable between them, since its electron might trap itself in so polar a crystal, and no distortion that would trap it was calculated. The charge of 0 may not be stable at all, since the state at a charge of +1 may lie lower. The level (0/−2) takes more than one electron at once (negative U), and there the charge −1 lies 0.10 eV higher with its hole self-trapped (and its self-interaction taken out).", "At a charge of −2, it has 2 Ta at 2.05 Å, 2 Y at 2.34 Å and 5 O at 2.33 to 2.50 Å. At a charge of 0, it has 1 O at 1.48 Å. At a charge of +2, it has 2 O at 1.48 Å.", "From its element at 0 K, whatever else that would form, it costs 1.10 eV less.", "The following capture's numbers are only for information, and aren't settled, since one of its two states is never stable. At a charge of −1 the defect can capture an electron from the conduction-band bottom, which frees 3.92 eV. The atoms then move, by 3.3 amu^½ Å in mass-weighted distance, and give 1.27 eV to phonons, so the emission peaks at 2.65 eV. Of that relaxation, 0.40 eV is the correction for the cell's size, mostly for the ions' polarisation beyond it. The motion and its forces are only those within the cell. By the forces that set off that motion, the phonons' mean energy is 49 meV, and so the Huang–Rhys factor is 26. That makes the band 0.59 eV wide at half its height in the cold, and 0.68 eV at 300 K. The two states' parabolas cross 1.4 eV up, which is the classical barrier to capture without light. Any error in HSE06's gap passes into these energies. This capture is at the level (−1/−2), 1.23 eV above the valence-band top and 3.92 eV below the conduction-band bottom. That isn't among the levels above, since the state at a charge of −1 misses being stable by 0.10 eV where it comes nearest. In that state the hole traps itself. 68% of its orbital is on one O, with 10% on another O nearby. The first O's bond to Ta, of 1.98 Å, lengthens by 0.11 Å, and its 3 bonds to Y, of 2.24 to 2.94 Å, lengthen by between 0.05 and 0.29 Å. The O moves 0.21 Å relative to those neighbours.", "These further numbers aren't settled. A state at a charge of +1 isn't counted, since this method can't put a further, loosely held hole on the same footing as the trapped first one. If it is counted, then by r²SCAN's own states, at +2, +1, 0, −1 and −2, without the trapped one, the metastable (+2/+1) lies 0.93 eV above the valence-band top.", "With the Fermi level at the valence-band top, the formation energy is 3.44 eV at a charge of −1. By these runs that charge is never stable.", "O₂ is taken as no richer than at 1000 K and 1 bar, and all else is at 0 K. With the Fermi level less than 2.81 eV below the conduction-band bottom its energy is below zero, so it would form until it had pushed the Fermi level back.", "Another form of this crystal is 1 meV per atom lower, so this one may be unstable to a distortion that this supercell can't hold."]}, "run_times": {"this_property": ["Our DFT code, r²SCAN single point (22 atoms, 36 k-points): 15 s on 4 vCPUs (AMD EPYC).", "Our DFT code, HSE06 single point with band energies (22 atoms, 3×3×3 k-mesh, bands at 4 k-points): 82 s on 16 vCPUs (AMD EPYC).", "Our DFT code, r²SCAN single point with band energies (22 atoms, 64 k-points, bands at 4 k-points): 20 s on 4 vCPUs (AMD EPYC).", "Our DFT code, r²SCAN DFPT Γ-point phonons, permittivity and Born charges with their ground state (22 atoms, 36 k-points, further k-points of its own for the field's response): 81 s on 16 vCPUs (AMD EPYC).", "pydefect, finite-size charge corrections, 23 runs: 2 to 5 s each on 4 vCPUs (AMD EPYC), summing to 71 s.", "Its runs, timed or not, include those on the perfect crystal, and any on an element, but not those behind its hull of competing phases."]}}